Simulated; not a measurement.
{"capacitor": "A film of wurtzite Al₀.₆₇Sc₀.₃₃N (0001), 8 cation planes thick, at the polar bulk's lattice, on Ti-ended TiN(111) and under Ru(0001)", "model": "It's a periodic stack at 0 K, which starts as one domain with abrupt, coherent interfaces, though the search may move their outermost anions. The two electrodes' slabs touch across the cell's boundary, which shorts the capacitor. The cell's area is 27.6 Å², each plane has 3 of the film's cations, and the electrodes are strained onto it. The alloy is one ordered arrangement, with the same composition in every layer, and its rarer cations in zigzag chains of neighbours across the film, so its gap can differ from a random alloy's. Unless a change is named, the film starts stoichiometric, in whole bilayers. Polarisation is counted from the flat, layered form's, so it points to the metal-polar face.", "method": "Plane-wave PAW DFT in VASP 6.6.1 at 520 eV, with 6 irreducible k-points, Gaussian smearing of 0.15 eV and no spin. For each face the learned potential PET-MAD proposed structures, from a basin-hopping search of the registry and the outermost atoms' places, at one orientation of the electrode. Where it found several low ones, they were ranked by three DFT steps each, in a film of 6 cation planes whose middle was held as in the bulk. PET-MAD alone chose the two electrodes' registry on each other. The whole stack's atoms and its third cell vector were then relaxed in r²SCAN+rVV10, with PET-MAD proposing the steps. Every other method is a single point on that structure. A barrier is the distance from the Fermi level to the film's band edge, extrapolated to its outermost cations along the straight line of the electrostatic potential at its middle's atoms, whose slope is the field. In a polar (001) fluorite that line is fitted with a tail from each face, which falls to 31% a plane, so its field is the one that the middle would have without the faces' distortions. r²SCAN+rVV10's edges are those of a crystal that repeats the film's middle, on a Γ-centred mesh and without spin–orbit coupling. Each other method's edges are those, moved by its difference from r²SCAN+rVV10 in the bulk. r²SCAN+rVV10, PBEsol, LDA and RPBE, whose gaps are too small, are each self-consistent in the whole stack, as is TASK, whose gap is wider. The values with HSE06's edges keep r²SCAN+rVV10's potential and Fermi level in the stack. The polarisation is the Berry phase of the crystal that repeats the middle, and the displacement field adds the electrons' response to the film's field, by PBEsol's optical permittivity. A layer's offset is null where it lacks a fifth or more of the bulk's anions. A contact is a pair within 1.2 times the sum of its covalent radii, and isn't a bond where anions lie between two metals.", "known_errors": "These ideal interfaces miss our marks against measured ones, which are rough, oxidised and full of defects. Our 52 barriers with HSE06's edges are a mean of 0.6 eV (28%) off, counting three that we couldn't calculate as wholly wrong, and their changes between electrodes 0.47 eV (94%), with 71% of signs right. In GaN the Fermi level always came out too near the valence band, by up to 1.2 eV. In our own tests, HSE06 in the whole stack differed from its edges alone by a mean of 0.15 eV, and by up to 0.7 (25%). An electrode twice as thick moved two stacks' barriers by up to 0.07 eV (3%), and Quantum ESPRESSO matched VASP's PBEsol barriers to a mean of 0.01 eV (under 1%). The barriers' changes on switching also miss our mark. Eight are a mean of 0.7 eV (130%) from measured ones, which is worse than guessing no change. SrRuO₃'s screening length on BaTiO₃ is 2.1 and 3.4 times two measured ones. An electrode twice as thick moved two stacks' changes by 0.05 eV (14 and 10%). The four built-in voltages that we checked against measurements were a mean of 1.3 V (about 190%) off, and two had the wrong sign. These energies have no measured values to be checked against. Faces of nearly the same energy can have very different barriers, and the search can miss a lower one. Between HfO₂, Hf₀.₅Zr₀.₅O₂ and ZrO₂ on one electrode, beyond the usual shift between those films, 30% of the barriers differed by over 0.25 eV (14% of their mean), and the worst by 2.5 eV, which can reverse the change on switching. So such a difference may come from the face that was found, and not from the film or electrode.", "numerical_checks": {"polarised_upwards": "The relaxation took 9 DFT points, and left a largest force of 0.025 eV/Å. A single point with spin ended with no moment over 0.05 µB. A finer k-mesh moves PBEsol's barriers by up to 0.012 eV (0.4% of its gap), and the voltage across the film from 0.855 to 0.854 V (by 0%).", "polarised_downwards": "The relaxation took 4 DFT points, and left a largest force of 0.026 eV/Å. A single point with spin ended with no moment over 0.05 µB. A finer k-mesh moves PBEsol's barriers by up to 0.016 eV (0.6% of its gap), and the voltage across the film from -0.106 to -0.120 V (by 14%)."}, "doubts": ["Some of these results are doubtful; see the notes after them."], "the_film's_bulk": {"lattice": "stress-free", "atoms_in_its_cell": 12, "that_cell's_r²SCAN+rVV10_edges_A": [5.636, 5.657, 4.96], "angles_deg": [90.0, 90.0, 119.9], "gaps_eV": {"r²SCAN+rVV10": 3.28, "PBEsol": 2.8, "LDA": 2.75, "RPBE": 2.94, "TASK": 3.93, "HSE06": 4.2}, "the_polar_phase's_r²SCAN+rVV10_polarisation_across_the_film_uC_per_cm2": 106.3, "its_PBEsol_optical_permittivity": 5.7}, "the_bottom_electrode": {"crystal": "rock-salt TiN", "face": "Ti-ended TiN(111)", "r²SCAN+rVV10_bulk_a_b_c_A": [4.222, 4.222, 4.222], "principal_strains_to_fit_the_film_percent": [-5.1, -5.6], "atomic_planes": 7, "atoms_in_its_first_plane": {"Ti": 4}}, "the_top_electrode": {"crystal": "hcp Ru", "face": "Ru(0001)", "r²SCAN+rVV10_bulk_a_b_c_A": [2.699, 2.699, 4.255], "principal_strains_to_fit_the_film_percent": [4.9, 4.4], "atomic_planes": 6, "atoms_in_its_first_plane": {"Ru": 4}}, "on_switching": {"about": "Each polarity has its own lowest interfaces, so these include any change in their bonding or registry, which a real electrode may not follow. The effective screening length is ε₀ times the barrier's change over the displacement field's, and is negative where that bonding outweighs the imperfect screening.", "the_bottom_electrode": {"electron_barrier_with_the_polarisation_pointing_away_less_towards_it_eV": {"r²SCAN+rVV10": -1.04, "PBEsol": -0.91, "LDA": -0.88, "RPBE": -0.94, "TASK": -1.16, "the_methods_agree_in_sign": "yes", "PBEsol_on_a_finer_k-mesh": -0.94}, "r²SCAN+rVV10_effective_screening_length_A": -0.041}, "the_top_electrode": {"electron_barrier_with_the_polarisation_pointing_away_less_towards_it_eV": {"r²SCAN+rVV10": -0.01, "PBEsol": -0.05, "LDA": -0.04, "RPBE": -0.04, "TASK": 0.01, "the_methods_agree_in_sign": "too close to tell", "PBEsol_on_a_finer_k-mesh": -0.04}, "r²SCAN+rVV10_effective_screening_length_A": 0.0}, "built-in_voltage_as_the_top's_electron_barrier_less_the_bottom's_interpolated_to_no_displacement_field_V": {"r²SCAN+rVV10": 0.41, "PBEsol": 0.36, "LDA": 0.35, "RPBE": 0.36, "TASK": 0.49, "the_methods_agree_in_sign": "yes"}, "mean_of_the_two_electron_barriers_upwards_less_downwards_eV": {"r²SCAN+rVV10": -0.52, "PBEsol": -0.43, "LDA": -0.42, "RPBE": -0.45, "TASK": -0.58, "the_methods_agree_in_sign": "yes"}, "energy_polarised_upwards_less_downwards_J_per_m2": {"r²SCAN+rVV10": -1.38, "PBEsol": -1.45, "LDA": -1.53, "RPBE": -1.37, "the_methods_agree_in_sign": "yes", "PBEsol_on_a_finer_k-mesh": -1.46}, "r²SCAN+rVV10_voltage_on_the_top_electrode_that_would_make_both_equally_stable_to_first_order_V": 0.62}, "polarised_upwards": {"outcome": "It stays polar, with 105% of the bulk's polarisation across its middle.", "between_the_outermost_cation_planes_A": 17.48, "barriers_at_the_bottom_and_top_eV": {"HSE06's edges on r²SCAN+rVV10's line-up": {"for_electrons": [1.03, 1.97], "for_holes": [3.25, 2.3]}, "r²SCAN+rVV10": {"for_electrons": [0.69, 1.63], "for_holes": [2.67, 1.73]}, "PBEsol": {"for_electrons": [0.52, 1.37], "for_holes": [2.36, 1.51]}, "LDA": {"for_electrons": [0.49, 1.32], "for_holes": [2.33, 1.51]}, "RPBE": {"for_electrons": [0.6, 1.47], "for_holes": [2.42, 1.55]}, "TASK": {"for_electrons": [0.94, 2.02], "for_holes": [3.06, 1.98]}, "PBEsol_on_a_finer_k-mesh": {"for_electrons": [0.5, 1.36], "for_holes": [2.37, 1.52]}}, "upward_field_in_the_film_MV_per_cm": {"r²SCAN+rVV10": 5.4, "PBEsol": 4.9, "LDA": 4.7, "RPBE": 5.0, "TASK": 6.2}, "r²SCAN+rVV10_in_the_middle": {"upward_polarisation_of_its_structure_at_no_field_uC_per_cm2": 111.7, "upward_displacement_field_uC_per_cm2": 114.4, "strain_across_the_film_percent": 0.7}, "r²SCAN+rVV10_cation_planes_from_the_bottom": {"height_A": [0.0, 2.47, 4.96, 7.46, 9.96, 12.45, 14.95, 17.48], "cations'_offset_above_their_layer's_anions_A": [0.63, 0.52, 0.53, 0.54, 0.53, 0.53, 0.54, 0.57], "that_offset_in_the_bulk_A": [0.5, 0.5, 0.5, 0.5, 0.5, 0.5, 0.5, 0.5], "states_at_the_Fermi_level_per_eV_and_cation": [0.058, 0.0071, 0.00076, 0.00011, 0.00025, 0.0015, 0.013, 0.05], "cations'_mean_Bader_charge_e": [2.15, 2.23, 2.23, 2.22, 2.23, 2.23, 2.23, 2.1]}, "r²SCAN+rVV10_interfaces": {"bottom": {"outermost_cations_to_the_electrode's_first_plane_A": 2.46, "that_plane's_buckling_A": 0.08, "outermost_non-metals'_heights_beyond_those_cations_A": {"N": [0.2, 0.83, 0.85]}, "contacts_from_the_film_to_the_electrode": [{"pair": "N–Ti", "per_nm2": 25.3, "shortest_and_mean_A": [2.22, 2.3]}, {"pair": "Al–Ti", "per_nm2": 14.5, "shortest_and_mean_A": [2.63, 2.87]}, {"pair": "Sc–Ti", "per_nm2": 14.5, "shortest_and_mean_A": [2.69, 3.18]}], "Bader_charge_of_the_electrode's_nearer_half_e_per_nm2": 5.92, "outermost_non-metals'_mean_Bader_charges_e": {"N": -2.18}, "search": "Of 192 structures relaxed on PET-MAD, no other was distinct and low enough to try in DFT."}, "top": {"outermost_cations_to_the_electrode's_first_plane_A": 2.39, "that_plane's_buckling_A": 0.28, "outermost_non-metals'_heights_beyond_those_cations_A": {"N": [-0.64, -0.64, -0.43]}, "contacts_from_the_film_to_the_electrode": [{"pair": "Sc–Ru", "per_nm2": 18.1, "shortest_and_mean_A": [2.58, 3.41]}, {"pair": "Al–Ru", "per_nm2": 21.7, "shortest_and_mean_A": [2.71, 2.85]}], "Bader_charge_of_the_electrode's_nearer_half_e_per_nm2": -4.31, "outermost_non-metals'_mean_Bader_charges_e": {"N": -2.19}, "search": "PET-MAD relaxed 192 structures, and DFT tried 2. In J/m² over the chosen one they had 0.00, 0.06 in r²SCAN+rVV10, roughly, and 0.00, 0.26 on PET-MAD."}}, "r²SCAN+rVV10_structure": {"formula": "N36Sc8Al16Ru24Ti16", "cell_A": [[5.636, 0.0, 0.0], [-2.818, 4.905, 0.0], [-2.574, -0.073, 42.294]], "only_these_atoms_are_printed": "those from 0.7 Å inside the outermost cations' planes to 3.7 Å outside", "atoms_x_y_z_A": "N 4.50 1.60 -3.69; N 3.10 4.08 -3.67; N 0.27 4.04 -3.65; N 1.71 1.59 -3.64; Ti 1.68 4.88 -2.49; Ti 3.12 2.48 -2.48; Ti 0.28 2.39 -2.48; Ti -1.11 4.87 -2.41; N 1.67 3.09 -0.85; N 4.50 1.76 -0.83; N -0.89 4.88 -0.20; Al 2.75 1.64 -0.01; Al -0.08 3.21 0.00; Sc 2.68 4.88 0.01; N 0.08 3.09 16.84; N 2.88 1.78 16.84; N 2.61 4.88 17.05; Sc -0.91 4.89 17.44; Al 4.66 1.67 17.49; Al 1.85 3.20 17.51; Ru 5.02 0.05 19.73; Ru 3.61 2.44 19.86; Ru 0.60 2.46 19.86; Ru -0.67 4.87 20.01"}}, "polarised_downwards": {"outcome": "It stays polar, with 101% of the bulk's polarisation across its middle.", "between_the_outermost_cation_planes_A": 17.39, "barriers_at_the_bottom_and_top_eV": {"HSE06's edges on r²SCAN+rVV10's line-up": {"for_electrons": [2.07, 1.97], "for_holes": [2.17, 2.27]}, "r²SCAN+rVV10": {"for_electrons": [1.73, 1.63], "for_holes": [1.6, 1.7]}, "PBEsol": {"for_electrons": [1.42, 1.32], "for_holes": [1.42, 1.52]}, "LDA": {"for_electrons": [1.37, 1.28], "for_holes": [1.42, 1.52]}, "RPBE": {"for_electrons": [1.54, 1.43], "for_holes": [1.44, 1.56]}, "TASK": {"for_electrons": [2.1, 2.03], "for_holes": [1.87, 1.94]}, "PBEsol_on_a_finer_k-mesh": {"for_electrons": [1.44, 1.32], "for_holes": [1.4, 1.52]}}, "upward_field_in_the_film_MV_per_cm": {"r²SCAN+rVV10": -0.6, "PBEsol": -0.6, "LDA": -0.5, "RPBE": -0.7, "TASK": -0.4}, "r²SCAN+rVV10_in_the_middle": {"upward_polarisation_of_its_structure_at_no_field_uC_per_cm2": -107.3, "upward_displacement_field_uC_per_cm2": -107.6, "strain_across_the_film_percent": 0.2}, "r²SCAN+rVV10_cation_planes_from_the_bottom": {"height_A": [0.0, 2.49, 4.97, 7.46, 9.94, 12.43, 14.91, 17.39], "cations'_offset_above_their_layer's_anions_A": [-0.53, -0.5, -0.51, -0.51, -0.51, -0.51, -0.51, -0.49], "that_offset_in_the_bulk_A": [-0.5, -0.5, -0.5, -0.5, -0.5, -0.5, -0.5, -0.5], "states_at_the_Fermi_level_per_eV_and_cation": [0.027, 0.0072, 0.001, 0.00025, 7.4e-05, 0.00033, 0.0022, 0.023], "cations'_mean_Bader_charge_e": [1.76, 2.22, 2.23, 2.23, 2.23, 2.23, 2.23, 2.21]}, "r²SCAN+rVV10_interfaces": {"bottom": {"outermost_cations_to_the_electrode's_first_plane_A": 2.6, "that_plane's_buckling_A": 0.22, "outermost_non-metals'_heights_beyond_those_cations_A": {"N": [-0.56, -0.55, -0.49]}, "contacts_from_the_film_to_the_electrode": [{"pair": "Sc–Ti", "per_nm2": 25.3, "shortest_and_mean_A": [2.78, 3.68]}, {"pair": "Al–Ti", "per_nm2": 21.7, "shortest_and_mean_A": [2.99, 3.01]}], "Bader_charge_of_the_electrode's_nearer_half_e_per_nm2": 0.05, "outermost_non-metals'_mean_Bader_charges_e": {"N": -2.23}, "search": "PET-MAD relaxed 192 structures, and DFT tried 4. In J/m² over the chosen one they had 0.00, 0.58, 0.59, 0.72 in r²SCAN+rVV10, roughly, and 0.00, 0.15, 0.19, 0.21 on PET-MAD."}, "top": {"outermost_cations_to_the_electrode's_first_plane_A": 2.53, "that_plane's_buckling_A": 0.12, "outermost_non-metals'_heights_beyond_those_cations_A": {"N": [0.27, 0.51, 0.68]}, "contacts_from_the_film_to_the_electrode": [{"pair": "N–Ru", "per_nm2": 14.5, "shortest_and_mean_A": [2.08, 2.21]}, {"pair": "Sc–Ru", "per_nm2": 14.5, "shortest_and_mean_A": [2.68, 3.21]}, {"pair": "Al–Ru", "per_nm2": 14.5, "shortest_and_mean_A": [2.86, 2.98]}], "Bader_charge_of_the_electrode's_nearer_half_e_per_nm2": 1.97, "outermost_non-metals'_mean_Bader_charges_e": {"N": -1.93}, "search": "PET-MAD relaxed 192 structures, and DFT tried 4. In J/m² over the chosen one they had 0.00, 0.14, 0.12, 0.22 in r²SCAN+rVV10, roughly, and 0.00, 0.04, 0.13, 0.18 on PET-MAD."}}, "r²SCAN+rVV10_structure": {"formula": "N36Sc8Al16Ti16Ru24", "cell_A": [[5.636, 0.0, 0.0], [-2.818, 4.905, 0.0], [-1.982, 1.875, 42.477]], "only_these_atoms_are_printed": "those from 0.7 Å inside the outermost cations' planes to 3.7 Å outside", "atoms_x_y_z_A": "Ti 3.76 0.02 -2.74; Ti -0.43 2.49 -2.56; Ti 2.37 2.44 -2.56; Ti 0.91 0.02 -2.52; Al -1.82 3.28 -0.02; Al 1.00 1.67 -0.02; Sc 3.79 0.02 0.04; N 0.26 0.02 0.49; N 2.78 1.83 0.55; N -0.04 3.12 0.56; Al 2.87 1.69 17.36; Al 0.04 3.24 17.37; Sc 0.09 0.03 17.45; N 3.63 0.00 17.66; N 1.11 1.80 17.90; N -1.72 3.12 18.08; Ru 0.55 4.55 19.86; Ru 1.60 1.86 19.92; Ru -1.04 1.97 19.95; Ru -2.25 4.15 19.97"}}, "notes_on_the_results": {"doubts": ["The bottom electrode is strained by up to 5.6%."]}, "run_times": ["r²SCAN+rVV10 relaxation of the film's bulk crystal in VASP (12 atoms): 1,844 s on 32 vCPUs (AMD EPYC).", "r²SCAN+rVV10, PBEsol, LDA, RPBE, TASK band edges of the film's bulk crystal in VASP (12 atoms): 82 s on 32 vCPUs (Intel Xeon).", "HSE06 band edges of the film's bulk crystal in VASP (12 atoms): 927 s on 32 vCPUs (AMD EPYC).", "r²SCAN+rVV10 Berry phases and PBEsol optical permittivity of the film's bulk crystal in VASP (12 atoms): 672 s on 32 vCPUs (AMD EPYC).", "r²SCAN+rVV10 relaxation of an electrode's bulk crystal in VASP, 2 runs (2 to 8 atoms): 217 to 752 s each on 16 vCPUs (AMD EPYC).", "search for an interface's structure with the learned potential PET-MAD, 4 runs (48 to 52 atoms): 140 to 244 s each on 32 vCPUs (AMD EPYC, Intel Xeon).", "first relaxation of a capacitor with the learned potential PET-MAD, 11 runs (60 to 100 atoms): 13 to 52 s each on 8 vCPUs (AMD EPYC, Intel Xeon).", "r²SCAN+rVV10 relaxation of a capacitor in VASP, with steps from PET-MAD, 12 runs (60 to 100 atoms): 909 to 4,127 s each on 32 vCPUs (AMD EPYC, Intel Xeon).", "search for the contact between two electrodes with the learned potential PET-MAD (52 atoms): 45 s on 32 vCPUs (AMD EPYC).", "r²SCAN+rVV10 single point of a capacitor in VASP, with Bader charges by critic2, 2 runs (100 atoms): 1,039 to 1,121 s each on 32 vCPUs (AMD EPYC, Intel Xeon).", "PBEsol, LDA, RPBE single points of a capacitor in VASP, 2 runs (100 atoms): 1,174 to 1,669 s each on 32 vCPUs (AMD EPYC).", "PBEsol single point of a capacitor in VASP, 2 runs (100 atoms): 1,018 to 1,313 s each on 32 vCPUs (AMD EPYC, Intel Xeon).", "r²SCAN+rVV10 single point of a capacitor with spin in VASP, 2 runs (100 atoms): 4,009 to 4,045 s each on 32 vCPUs (AMD EPYC).", "TASK single point of a capacitor in VASP, 2 runs (100 atoms): 1,072 to 2,078 s each on 32 vCPUs (AMD EPYC).", "r²SCAN+rVV10 band edges and Berry phase of a crystal that repeats the film's middle in VASP, 2 runs (12 atoms): 75 to 85 s each on 32 vCPUs (AMD EPYC, Intel Xeon)."]}